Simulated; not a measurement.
{"formula": "C13H16N2O2", "space_group": "Cc", "property": "Bader charges", "method": {"name": "r²SCAN+rVV10, with Bader's analysis of the density", "program": "our DFT code", "known_error": "In our tests on over 100 crystals, our DFT code's and VASP's mean charges of an element differed by 0.01 e in the median, and by about 0.3 e at most, in perchlorates, where our DFT code's match a calculation with all the electrons."}, "notes": ["Sites are numbered by element in the order of the structure's list, and are given only where an element's atoms differ by 0.05 e or more.", "A Bader charge is not an oxidation state: in a salt it's usually smaller, and in an alloy it also counts how the atoms share the space.", "Our own script averages the atoms' charges, and gives any maximum of the density on a bond between two like atoms of a non-metal or metalloid to those atoms.", "The remaining notes are on the crystal's structure and ground state.", "In a crystal of molecules, the gap in r²SCAN+rVV10 was typically 35 to 45% narrower than by G₀W₀ in our tests."], "structure": {"cell": {"a": 18.077, "b": 5.048, "c": 12.788, "beta": 102.32}, "sites": [["C", "4a", 0, -0.0124, 0], ["C", "4a", 0.0152, 0.1353, 0.6945], ["C", "4a", 0.0848, 0.0574, 0.0197], ["C", "4a", 0.1002, 0.0702, 0.7137], ["C", "4a", 0.1303, 0.106, 0.6117], ["C", "4a", 0.2253, 0.4087, 0.4073], ["C", "4a", 0.2481, 0.4063, 0.3098], ["C", "4a", 0.2576, 0.4107, 0.9849], ["C", "4a", 0.3001, 0.4109, 0.7892], ["C", "4a", 0.3112, 0.2248, 0.967], ["C", "4a", 0.331, 0.2219, 0.866], ["C", "4a", 0.3449, 0.0533, 0.0587], ["C", "4a", 0.474, 0.4724, 0.6026], ["H", "4a", 0.1051, 0.0277, 0.946], ["H", "4a", 0.0919, 0.2688, 0.039], ["H", "4a", 0.1079, 0.1364, 0.2403], ["H", "4a", 0.1264, 0.3163, 0.5893], ["H", "4a", 0.1321, 0.1939, 0.778], ["H", "4a", 0.1904, 0.054, 0.6257], ["H", "4a", 0.1846, 0.2653, 0.4236], ["H", "4a", 0.2269, 0.2575, 0.2499], ["H", "4a", 0.243, 0.4101, 0.0627], ["H", "4a", 0.3197, 0.4154, 0.7149], ["H", "4a", 0.3712, 0.0176, 0.764], ["H", "4a", 0.4015, 0.1553, 0.4647], ["H", "4a", 0.4677, 0.3993, 0.4329], ["H", "4a", 0.4928, 0.2783, 0.9772], ["H", "4a", 0.5068, 0.1534, 0.1755], ["H", "4a", 0.4923, 0.4066, 0.2651], ["O", "4a", 0.3293, 0.0869, 0.1477], ["O", "4a", 0.381, 0.0435, 0.8438], ["N", "4a", 0.394, 0.1348, 0.541], ["N", "4a", 0.4275, 0.297, 0.623]], "relaxed_in": "r²SCAN+rVV10", "starting_structure": "a measured one from the Crystallography Open Database"}, "values": {"mean_charges_e": {"C": 0.2, "H": 0.1, "O": -1.24, "N": -0.86}, "charges_of_unlike_sites_e": {"C1": 0.0, "C2": 0.02, "C3": 0.03, "C4": 0.01, "C5": 0.01, "C6": -0.03, "C7": -0.04, "C8": -0.03, "C9": -0.02, "C10": -0.03, "C11": 0.56, "C12": 1.48, "C13": 0.68, "H1": 0.01, "H2": -0.01, "H3": -0.01, "H4": -0.02, "H5": 0.02, "H6": 0.03, "H7": 0.04, "H8": 0.06, "H9": 0.07, "H10": 0.1, "H11": 0.66, "H12": 0.49, "H13": 0.01, "H14": 0.04, "H15": 0.03, "H16": 0.03, "N1": -0.92, "N2": -0.81}, "mean_basin_volumes_Å3": {"C": 9.1, "H": 6.1, "O": 15.9, "N": 13.2}}, "ground_state": {"method": "r²SCAN+rVV10", "program": "our DFT code", "energy_above_hull_meV_per_atom": 169, "magnetic_order": "none"}, "notes_on_the_results": {"notes": ["The basins leave out 4% of the cell, where the density is under 0.001 electrons per bohr³.", "The remaining notes are on the crystal's structure and ground state.", "Its volume ends 8% smaller than in the measured structure from which it began. The calculation leaves out thermal and zero-point expansion."]}, "run_times": {"this_property": ["Our DFT code, r²SCAN+rVV10 single point with Bader charges (66 atoms, 80 k-points): 73 s on 16 vCPUs (Intel Xeon)."]}}